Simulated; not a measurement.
{"formula": "La11Rh4Ga9", "space_group": "Cmmm", "property": "relaxed structure and formation energy", "method": {"name": "r²SCAN", "program": "dft", "known_error": "On alloys and other crystals with few anions or none in our tests, it missed measured formation enthalpies by 0.05 eV per atom and volumes by 1.5% on average. Its competing phases and elements may have used any of our builds. Put on one zero, their energies agreed within 0.13 meV per atom in nine of ten, but about one magnetic run in fifty ended in another state."}, "notes": ["A learned potential took the relaxation's first steps, and DFT finished it. No distortion of lower symmetry was looked for, except any that an order of spins or orbitals brings, so the crystal may be unstable against one.", "The hull is built from a list of measured and predicted phases of these elements, in the same method. Most of those were relaxed by a learned potential and then loosely by DFT, which in a few left the potential's cell as it was.", "In our tests the cohesive energies of 22 transition metals missed by 0.4 eV per atom on average, and a compound carries its elements' errors in proportion.", "The states at the Fermi level are averaged over about 0.1 eV.", "A label such as La1 counts that element's sites, in the structure's order.", "The formation energy is relative to double hcp La, fcc Rh and α-Ga.", "Our list of phases has no other structure of this formula, so none was compared."], "values": {"formation_energy_eV_per_atom": -0.727, "energy_above_hull_meV_per_atom": 41, "cohesive_energy_eV_per_atom": 4.5, "band_gap_eV": 0.0, "states_at_fermi_level_per_eV_per_atom": 0.71, "unenhanced_sommerfeld_coefficient_mJ_per_K2_per_mol_of_atoms": 1.66, "density_g_per_cm3": 7.14, "volume_Å3_per_atom": 24.88, "magnetic_order": "none", "dimensions_of_bonding": 3, "is_polar": false, "nearest_neighbours_Å": {"Ga–Ga": 2.76, "Rh–Ga": 2.79, "La–Rh": 2.8, "La–Ga": 3.25}, "neighbours": {"La1": "8 Ga at 3.25 Å and 4 La (2 at 3.59 and 2 at 3.86 Å) [distorted cuboctahedron]", "La2": "4 Rh at 2.99 Å, 6 Ga (4 at 3.31 and 2 at 3.34 Å) and 6 La (2 at 3.83 and 4 at 3.86 Å)", "La3": "8 Ga (4 at 3.25 and 4 at 3.62 Å) and 5 La (2 at 3.47, 1 at 3.59 and 2 at 3.86 Å)", "La4": "4 Rh at 3.06 Å, 6 Ga (4 at 3.28 and 2 at 3.30 Å) and 6 La (2 at 3.83, 2 at 3.86 and 2 at 3.87 Å)", "La5": "2 Rh at 2.80 Å (87° apart), 6 Ga (2 at 3.25, 2 at 3.28 and 2 at 3.52 Å) and 6 La at 3.32 to 3.87 Å", "Rh": "3 Ga (1 at 2.79, 1 at 2.87 and 1 at 3.24 Å) and 6 La (2 at 2.80, 2 at 2.99 and 2 at 3.06 Å)", "Ga1": "4 Rh at 3.24 Å and 8 La (4 at 3.30 and 4 at 3.34 Å) [distorted cuboctahedron]", "Ga2 and Ga3": "1 Ga at 2.76 to 2.88 Å, 1 Rh at 2.79 to 2.87 Å (Ga–Ga–Rh 107 to 109°) and 8 La at 3.25 to 3.62 Å"}, "shortest_distances_of_other_pairs_Å": {"Rh–Rh": 3.86}, "lowest_mixture_of_other_formulas": [{"formula": "La3Rh2Ga2", "space_group": "Pbcm", "share_of_atoms": 0.583, "formation_energy_eV_per_atom": -0.822, "structure_is_from": "the Materials Project"}, {"formula": "LaGa", "space_group": "Cmcm", "share_of_atoms": 0.417, "formation_energy_eV_per_atom": -0.69, "structure_is_from": "the Materials Project"}], "energy_above_that_mixture_meV_per_atom": 41}, "structure": {"cell": {"a": 14.386, "b": 21.518, "c": 3.858}, "sites": [["La", "2a", 0, 0, 0], ["La", "4g", 0.3104, 0, 0], ["La", "4i", 0, 0.1667, 0], ["La", "4i", 0, 0.3754, 0], ["La", "8p", 0.2409, 0.173, 0], ["Rh", "8q", 0.1624, 0.3957, 0.5], ["Ga", "2c", 0.5, 0, 0.5], ["Ga", "8q", 0.0958, 0.2698, 0.5], ["Ga", "8q", 0.1521, 0.067, 0.5]], "relaxed_in": "r²SCAN", "before_relaxation": {"source": "a calculated one from the Alexandria database", "space_group": "Cmmm", "cell": {"a": 14.318, "b": 21.493, "c": 3.878}, "sites": [["La", "2a", 0, 0, 0], ["La", "4g", 0.3069, 0, 0], ["La", "4i", 0, 0.1663, 0], ["La", "4i", 0, 0.3743, 0], ["La", "8p", 0.2396, 0.1738, 0], ["Rh", "8q", 0.1585, 0.397, 0.5], ["Ga", "2c", 0.5, 0, 0.5], ["Ga", "8q", 0.0983, 0.2684, 0.5], ["Ga", "8q", 0.1489, 0.0692, 0.5]]}}, "notes_on_the_results": {"notes": ["The relaxed crystal is itself among the listed phases, one from Alexandria.", "No lower state came from starting with parallel spins."]}, "run_times": {"relaxation_and_ground_state": ["The learned potential PET-MAD, first guess at the structure, which DFT may not use (24 atoms): 13 s on 4 vCPUs (AMD EPYC).", "r²SCAN single point, 2 runs (24 atoms): 26 s (56 k-points, light settings) and 63 s (24 k-points, spin-polarised) on 4 vCPUs (Intel Xeon).", "r²SCAN single point, 3 runs (24 atoms): from 23 s (56 k-points, spin-polarised, light settings) to 35 s (168 k-points) on 16 vCPUs (Intel Xeon), summing to 85 s.", "r²SCAN relaxation (24 atoms, 90 k-points, 6 steps): 55 s on 16 vCPUs (Intel Xeon).", "r²SCAN single point with band energies (24 atoms, 90 k-points, bands at 94 k-points): 48 s on 16 vCPUs (Intel Xeon).", "Together these used 57 vCPU-minutes."]}}